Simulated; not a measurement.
{"series": "on α-cristobalite SiO₂(101) with 4.9 single silanols per nm²: first ZrBr₄ binds at O–H and loses Br as HBr; and in this step HY replaces the grafted group's Br with Y, releasing HBr", "what_changes": "the molecule HY", "about": "These values are gathered from the members' own records, and the series may have further members that aren't given here. A pair of members is compared in the methods that have both. The methods disagree on it if two put it in opposite orders, each by more than any stated margin, and it's otherwise too close to tell if one is within that margin. Signs are counted likewise. A percentage is null where the mean size is within the margin. Agreement between methods doesn't show that they're right.", "quantities": [{"quantity": "the barrier from the lowest earlier minimum on the surface to the saddle, in eV", "methods_and_checks": ["Plane-wave PAW DFT on slabs in VASP 6.6.1, with no zero-point terms. A learned potential proposed the structures, r²SCAN+rVV10 converged them, and any other method is a single point on those. This sort of step missed our check against measurements. Against 4 measured apparent activation energies, of silanes with silica's OH and of water with Al–CH₃, with zero-point terms added, r²SCAN+rVV10 was off by 0.27 eV on average (31% of their mean size), and too low in 2. On the same structures the error was 0.26 eV (30%) in HSE06-D3(BJ), 0.28 eV (33%) in rev-vdW-DF2, 0.48 eV (56%) in RPBE. Of 5 differences over 0.3 eV between those cases, r²SCAN+rVV10 had the right sign in 3, and was off by 0.45 eV (55%) on average. One reference was measured in supercritical CO₂, and one is our slope through two measured rates. No barrier of a metal precursor, or on a nitride, was checked. As a rough test of energies, one molecule's ligand exchanges in r²SCAN+rVV10 released this share of a whole cycle's measured heat, which includes the film's condensation: 72% for Al₂O₃. These checks, and any counts of repeated searches, are from calculations in our DFT code, another code. On our DFT code's structures for 81 cases, VASP's barriers and energies differed from that code's by a mean 0.016 eV in r²SCAN+rVV10 (1.4% of their mean size), by 0.009 eV or less in HSE06-D3(BJ) and RPBE (under 1%), and by 0.031 eV in rev-vdW-DF2 (3%). In the 38 quickest of 64 cases that were repeated whole, r²SCAN+rVV10's values differed by a median 0.013 eV (1%). But three of those searches ended with another path or site, and had values up to fourfold, or 1.5 eV, apart. RPBE has no dispersion term, so can put a state that dispersion binds, as it does a large adsorbed molecule, far too high. The methods' agreement is therefore also counted without it."], "members": [{"member": "H₂O", "note": "Its own record lists a doubt. Its saddle is very loose, or another motion's.", "r²SCAN+rVV10": 1.09, "HSE06-D3(BJ)": 1.05, "rev-vdW-DF2": 1.03, "RPBE": 1.16}, {"member": "NH₃", "r²SCAN+rVV10": 1.89, "HSE06-D3(BJ)": 1.89, "rev-vdW-DF2": 1.77, "RPBE": 1.86}], "agreement": {"margin": 0.03, "all methods but RPBE": {"on_each_member's_sign": {"agree": 2, "disagree": 0}, "on_each_pair's_order": {"agree": 1, "disagree": 0}}, "all methods": {"on_each_member's_sign": {"agree": 2, "disagree": 0}, "on_each_pair's_order": {"agree": 1, "disagree": 0}}, "HSE06-D3(BJ) against r²SCAN+rVV10": {"on_each_member's_sign": {"agree": 2, "disagree": 0}, "on_each_pair's_order": {"agree": 1, "disagree": 0}, "mean_difference": -0.02, "mean_absolute_difference_as_percent_of_the_mean_size": 1.3, "mean_absolute_difference_in_changes_between_members_as_percent_of_their_mean_size": 5.0}, "rev-vdW-DF2 against r²SCAN+rVV10": {"on_each_member's_sign": {"agree": 2, "disagree": 0}, "on_each_pair's_order": {"agree": 1, "disagree": 0}, "mean_difference": -0.09, "mean_absolute_difference_as_percent_of_the_mean_size": 6.0, "mean_absolute_difference_in_changes_between_members_as_percent_of_their_mean_size": 7.5}, "RPBE against r²SCAN+rVV10": {"on_each_member's_sign": {"agree": 2, "disagree": 0}, "on_each_pair's_order": {"agree": 1, "disagree": 0}, "mean_difference": 0.02, "mean_absolute_difference_as_percent_of_the_mean_size": 3.4, "mean_absolute_difference_in_changes_between_members_as_percent_of_their_mean_size": 12.5}}}, {"quantity": "the largest rise on the whole way from the reactants to the products, any desorption included, in eV", "methods_and_checks": ["Plane-wave PAW DFT on slabs in VASP 6.6.1, with no zero-point terms. A learned potential proposed the structures, r²SCAN+rVV10 converged them, and any other method is a single point on those. This sort of step missed our check against measurements. Against 4 measured apparent activation energies, of silanes with silica's OH and of water with Al–CH₃, with zero-point terms added, r²SCAN+rVV10 was off by 0.27 eV on average (31% of their mean size), and too low in 2. On the same structures the error was 0.26 eV (30%) in HSE06-D3(BJ), 0.28 eV (33%) in rev-vdW-DF2, 0.48 eV (56%) in RPBE. Of 5 differences over 0.3 eV between those cases, r²SCAN+rVV10 had the right sign in 3, and was off by 0.45 eV (55%) on average. One reference was measured in supercritical CO₂, and one is our slope through two measured rates. No barrier of a metal precursor, or on a nitride, was checked. As a rough test of energies, one molecule's ligand exchanges in r²SCAN+rVV10 released this share of a whole cycle's measured heat, which includes the film's condensation: 72% for Al₂O₃. These checks, and any counts of repeated searches, are from calculations in our DFT code, another code. On our DFT code's structures for 81 cases, VASP's barriers and energies differed from that code's by a mean 0.016 eV in r²SCAN+rVV10 (1.4% of their mean size), by 0.009 eV or less in HSE06-D3(BJ) and RPBE (under 1%), and by 0.031 eV in rev-vdW-DF2 (3%). In the 38 quickest of 64 cases that were repeated whole, r²SCAN+rVV10's values differed by a median 0.013 eV (1%). But three of those searches ended with another path or site, and had values up to fourfold, or 1.5 eV, apart. RPBE has no dispersion term, so can put a state that dispersion binds, as it does a large adsorbed molecule, far too high. The methods' agreement is therefore also counted without it."], "members": [{"member": "H₂O", "note": "Its own record lists a doubt.", "r²SCAN+rVV10": 1.35, "HSE06-D3(BJ)": 1.37, "rev-vdW-DF2": 1.25, "RPBE": 1.16}, {"member": "NH₃", "r²SCAN+rVV10": 2.19, "HSE06-D3(BJ)": 2.19, "rev-vdW-DF2": 2.06, "RPBE": 1.86}], "agreement": {"margin": 0.03, "all methods but RPBE": {"on_each_member's_sign": {"agree": 2, "disagree": 0}, "on_each_pair's_order": {"agree": 1, "disagree": 0}}, "all methods": {"on_each_member's_sign": {"agree": 2, "disagree": 0}, "on_each_pair's_order": {"agree": 1, "disagree": 0}}, "HSE06-D3(BJ) against r²SCAN+rVV10": {"on_each_member's_sign": {"agree": 2, "disagree": 0}, "on_each_pair's_order": {"agree": 1, "disagree": 0}, "mean_difference": 0.01, "mean_absolute_difference_as_percent_of_the_mean_size": 0.6, "mean_absolute_difference_in_changes_between_members_as_percent_of_their_mean_size": 2.4}, "rev-vdW-DF2 against r²SCAN+rVV10": {"on_each_member's_sign": {"agree": 2, "disagree": 0}, "on_each_pair's_order": {"agree": 1, "disagree": 0}, "mean_difference": -0.115, "mean_absolute_difference_as_percent_of_the_mean_size": 6.5, "mean_absolute_difference_in_changes_between_members_as_percent_of_their_mean_size": 3.6}, "RPBE against r²SCAN+rVV10": {"on_each_member's_sign": {"agree": 2, "disagree": 0}, "on_each_pair's_order": {"agree": 1, "disagree": 0}, "mean_difference": -0.26, "mean_absolute_difference_as_percent_of_the_mean_size": 14.7, "mean_absolute_difference_in_changes_between_members_as_percent_of_their_mean_size": 16.7}}}, {"quantity": "the saddle's energy from the gas, in eV", "methods_and_checks": ["Plane-wave PAW DFT on slabs in VASP 6.6.1, with no zero-point terms. A learned potential proposed the structures, r²SCAN+rVV10 converged them, and any other method is a single point on those. This sort of step missed our check against measurements. Against 4 measured apparent activation energies, of silanes with silica's OH and of water with Al–CH₃, with zero-point terms added, r²SCAN+rVV10 was off by 0.27 eV on average (31% of their mean size), and too low in 2. On the same structures the error was 0.26 eV (30%) in HSE06-D3(BJ), 0.28 eV (33%) in rev-vdW-DF2, 0.48 eV (56%) in RPBE. Of 5 differences over 0.3 eV between those cases, r²SCAN+rVV10 had the right sign in 3, and was off by 0.45 eV (55%) on average. One reference was measured in supercritical CO₂, and one is our slope through two measured rates. No barrier of a metal precursor, or on a nitride, was checked. As a rough test of energies, one molecule's ligand exchanges in r²SCAN+rVV10 released this share of a whole cycle's measured heat, which includes the film's condensation: 72% for Al₂O₃. These checks, and any counts of repeated searches, are from calculations in our DFT code, another code. On our DFT code's structures for 81 cases, VASP's barriers and energies differed from that code's by a mean 0.016 eV in r²SCAN+rVV10 (1.4% of their mean size), by 0.009 eV or less in HSE06-D3(BJ) and RPBE (under 1%), and by 0.031 eV in rev-vdW-DF2 (3%). In the 38 quickest of 64 cases that were repeated whole, r²SCAN+rVV10's values differed by a median 0.013 eV (1%). But three of those searches ended with another path or site, and had values up to fourfold, or 1.5 eV, apart. RPBE has no dispersion term, so can put a state that dispersion binds, as it does a large adsorbed molecule, far too high. The methods' agreement is therefore also counted without it."], "members": [{"member": "H₂O", "note": "Its own record lists a doubt. Its saddle is very loose, or another motion's.", "r²SCAN+rVV10": 0.08, "HSE06-D3(BJ)": 0.15, "rev-vdW-DF2": 0.12, "RPBE": 0.67}, {"member": "NH₃", "r²SCAN+rVV10": 0.68, "HSE06-D3(BJ)": 0.74, "rev-vdW-DF2": 0.65, "RPBE": 1.15}], "agreement": {"margin": 0.03, "all methods but RPBE": {"on_each_member's_sign": {"agree": 2, "disagree": 0}, "on_each_pair's_order": {"agree": 1, "disagree": 0}}, "all methods": {"on_each_member's_sign": {"agree": 2, "disagree": 0}, "on_each_pair's_order": {"agree": 1, "disagree": 0}}, "HSE06-D3(BJ) against r²SCAN+rVV10": {"on_each_member's_sign": {"agree": 2, "disagree": 0}, "on_each_pair's_order": {"agree": 1, "disagree": 0}, "mean_difference": 0.065, "mean_absolute_difference_as_percent_of_the_mean_size": 17.1, "mean_absolute_difference_in_changes_between_members_as_percent_of_their_mean_size": 1.7}, "rev-vdW-DF2 against r²SCAN+rVV10": {"on_each_member's_sign": {"agree": 2, "disagree": 0}, "on_each_pair's_order": {"agree": 1, "disagree": 0}, "mean_difference": 0.005, "mean_absolute_difference_as_percent_of_the_mean_size": 9.2, "mean_absolute_difference_in_changes_between_members_as_percent_of_their_mean_size": 11.7}, "RPBE against r²SCAN+rVV10": {"on_each_member's_sign": {"agree": 2, "disagree": 0}, "on_each_pair's_order": {"agree": 1, "disagree": 0}, "mean_difference": 0.53, "mean_absolute_difference_as_percent_of_the_mean_size": 139.5, "mean_absolute_difference_in_changes_between_members_as_percent_of_their_mean_size": 20.0}}}, {"quantity": "the adsorption energy, in eV", "methods_and_checks": ["Plane-wave PAW DFT on slabs in VASP 6.6.1, with no zero-point terms. A learned potential proposed the structures, r²SCAN+rVV10 converged them, and any other method is a single point on those. This sort of step missed our check against measurements. Against 4 measured apparent activation energies, of silanes with silica's OH and of water with Al–CH₃, with zero-point terms added, r²SCAN+rVV10 was off by 0.27 eV on average (31% of their mean size), and too low in 2. On the same structures the error was 0.26 eV (30%) in HSE06-D3(BJ), 0.28 eV (33%) in rev-vdW-DF2, 0.48 eV (56%) in RPBE. Of 5 differences over 0.3 eV between those cases, r²SCAN+rVV10 had the right sign in 3, and was off by 0.45 eV (55%) on average. One reference was measured in supercritical CO₂, and one is our slope through two measured rates. No barrier of a metal precursor, or on a nitride, was checked. As a rough test of energies, one molecule's ligand exchanges in r²SCAN+rVV10 released this share of a whole cycle's measured heat, which includes the film's condensation: 72% for Al₂O₃. These checks, and any counts of repeated searches, are from calculations in our DFT code, another code. On our DFT code's structures for 81 cases, VASP's barriers and energies differed from that code's by a mean 0.016 eV in r²SCAN+rVV10 (1.4% of their mean size), by 0.009 eV or less in HSE06-D3(BJ) and RPBE (under 1%), and by 0.031 eV in rev-vdW-DF2 (3%). In the 38 quickest of 64 cases that were repeated whole, r²SCAN+rVV10's values differed by a median 0.013 eV (1%). But three of those searches ended with another path or site, and had values up to fourfold, or 1.5 eV, apart. RPBE has no dispersion term, so can put a state that dispersion binds, as it does a large adsorbed molecule, far too high. The methods' agreement is therefore also counted without it."], "members": [{"member": "H₂O", "note": "Its own record lists a doubt.", "r²SCAN+rVV10": -1.02, "HSE06-D3(BJ)": -0.9, "rev-vdW-DF2": -0.91, "RPBE": -0.5}, {"member": "NH₃", "r²SCAN+rVV10": -1.21, "HSE06-D3(BJ)": -1.16, "rev-vdW-DF2": -1.13, "RPBE": -0.72}], "agreement": {"margin": 0.03, "all methods but RPBE": {"on_each_member's_sign": {"agree": 2, "disagree": 0}, "on_each_pair's_order": {"agree": 1, "disagree": 0}}, "all methods": {"on_each_member's_sign": {"agree": 2, "disagree": 0}, "on_each_pair's_order": {"agree": 1, "disagree": 0}}, "HSE06-D3(BJ) against r²SCAN+rVV10": {"on_each_member's_sign": {"agree": 2, "disagree": 0}, "on_each_pair's_order": {"agree": 1, "disagree": 0}, "mean_difference": 0.085, "mean_absolute_difference_as_percent_of_the_mean_size": 7.6, "mean_absolute_difference_in_changes_between_members_as_percent_of_their_mean_size": 36.8}, "rev-vdW-DF2 against r²SCAN+rVV10": {"on_each_member's_sign": {"agree": 2, "disagree": 0}, "on_each_pair's_order": {"agree": 1, "disagree": 0}, "mean_difference": 0.095, "mean_absolute_difference_as_percent_of_the_mean_size": 8.5, "mean_absolute_difference_in_changes_between_members_as_percent_of_their_mean_size": 15.8}, "RPBE against r²SCAN+rVV10": {"on_each_member's_sign": {"agree": 2, "disagree": 0}, "on_each_pair's_order": {"agree": 1, "disagree": 0}, "mean_difference": 0.505, "mean_absolute_difference_as_percent_of_the_mean_size": 45.3, "mean_absolute_difference_in_changes_between_members_as_percent_of_their_mean_size": 15.8}}}, {"quantity": "the reaction energy, in eV", "methods_and_checks": ["Plane-wave PAW DFT on slabs in VASP 6.6.1, with no zero-point terms. A learned potential proposed the structures, r²SCAN+rVV10 converged them, and any other method is a single point on those. This sort of step missed our check against measurements. Against 4 measured apparent activation energies, of silanes with silica's OH and of water with Al–CH₃, with zero-point terms added, r²SCAN+rVV10 was off by 0.27 eV on average (31% of their mean size), and too low in 2. On the same structures the error was 0.26 eV (30%) in HSE06-D3(BJ), 0.28 eV (33%) in rev-vdW-DF2, 0.48 eV (56%) in RPBE. Of 5 differences over 0.3 eV between those cases, r²SCAN+rVV10 had the right sign in 3, and was off by 0.45 eV (55%) on average. One reference was measured in supercritical CO₂, and one is our slope through two measured rates. No barrier of a metal precursor, or on a nitride, was checked. As a rough test of energies, one molecule's ligand exchanges in r²SCAN+rVV10 released this share of a whole cycle's measured heat, which includes the film's condensation: 72% for Al₂O₃. These checks, and any counts of repeated searches, are from calculations in our DFT code, another code. On our DFT code's structures for 81 cases, VASP's barriers and energies differed from that code's by a mean 0.016 eV in r²SCAN+rVV10 (1.4% of their mean size), by 0.009 eV or less in HSE06-D3(BJ) and RPBE (under 1%), and by 0.031 eV in rev-vdW-DF2 (3%). In the 38 quickest of 64 cases that were repeated whole, r²SCAN+rVV10's values differed by a median 0.013 eV (1%). But three of those searches ended with another path or site, and had values up to fourfold, or 1.5 eV, apart. RPBE has no dispersion term, so can put a state that dispersion binds, as it does a large adsorbed molecule, far too high. The methods' agreement is therefore also counted without it."], "members": [{"member": "H₂O", "note": "Its own record lists a doubt.", "r²SCAN+rVV10": 0.26, "HSE06-D3(BJ)": 0.35, "rev-vdW-DF2": 0.24, "RPBE": 0.13}, {"member": "NH₃", "r²SCAN+rVV10": 0.87, "HSE06-D3(BJ)": 0.91, "rev-vdW-DF2": 0.83, "RPBE": 0.73}], "agreement": {"margin": 0.03, "all methods but RPBE": {"on_each_member's_sign": {"agree": 2, "disagree": 0}, "on_each_pair's_order": {"agree": 1, "disagree": 0}}, "all methods": {"on_each_member's_sign": {"agree": 2, "disagree": 0}, "on_each_pair's_order": {"agree": 1, "disagree": 0}}, "HSE06-D3(BJ) against r²SCAN+rVV10": {"on_each_member's_sign": {"agree": 2, "disagree": 0}, "on_each_pair's_order": {"agree": 1, "disagree": 0}, "mean_difference": 0.065, "mean_absolute_difference_as_percent_of_the_mean_size": 11.5, "mean_absolute_difference_in_changes_between_members_as_percent_of_their_mean_size": 8.2}, "rev-vdW-DF2 against r²SCAN+rVV10": {"on_each_member's_sign": {"agree": 2, "disagree": 0}, "on_each_pair's_order": {"agree": 1, "disagree": 0}, "mean_difference": -0.03, "mean_absolute_difference_as_percent_of_the_mean_size": 5.3, "mean_absolute_difference_in_changes_between_members_as_percent_of_their_mean_size": 3.3}, "RPBE against r²SCAN+rVV10": {"on_each_member's_sign": {"agree": 2, "disagree": 0}, "on_each_pair's_order": {"agree": 1, "disagree": 0}, "mean_difference": -0.135, "mean_absolute_difference_as_percent_of_the_mean_size": 23.9, "mean_absolute_difference_in_changes_between_members_as_percent_of_their_mean_size": 1.6}}}]}